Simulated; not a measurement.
{"formula": "BaIrSn2", "space_group": "Cmcm", "property": "optical response and colour of a metal", "method": {"name": "r²SCAN", "program": "dft", "known_error": "In our tests on 21 metals, its reflectance near 633 nm missed the measured one by 4 percentage points in the median, but by 19 to 28 in copper, TiN and AuAl₂, and in an earlier test by 38 in VN."}, "notes": ["The spectrum is that of independent particles, without local fields or spin–orbit coupling. The free electrons' damping isn't calculated, but taken as 0.1 eV. The transitions between bands are smeared by 0.1 eV, and their lifetimes, which would smooth peaks and dips, are left out.", "A reflectance is a flat surface's at normal incidence, and the colour is that of its mirror reflection in daylight. They and ε are means over polarisations. The film is free-standing and has that mean ε, and the sunlight is AM1.5G. The sphere is far smaller than the wavelength, and a value for a range is a mean over photon energy.", "The lowest plasmon is taken as the first energy at which ε₁ rises through zero with an ε₂ under 2, or under 5 if that zero is sharp. The strongest peak of energy loss can lie far higher. Over 8 eV ε₁ often grazes zero, so the plasmon can be many eV wide, and another zero could have counted. Its energy hasn't been tested against measurement."], "structure": {"cell": {"a": 4.391, "b": 12.666, "c": 7.71}, "sites": [["Ba", "4c", 0, 0.0528, 0.25], ["Ir", "4c", 0, 0.7823, 0.25], ["Sn", "8f", 0, 0.3328, 0.0516]], "relaxed_in": "r²SCAN", "starting_structure": "a calculated one from the Alexandria database"}, "values": {"unscreened_plasma_energy_of_free_electrons_eV": 3.95, "least_unscreened_plasma_energy_over_polarisations_eV": 2.82, "polarisation_of_plasmon_and_onset": "along a", "lowest_plasmon_eV": 12.09, "interband_onset_eV": null, "reflectance_percent": {"450 nm": 39, "550 nm": 39, "633 nm": 43, "650 nm": 43}, "permittivity_at_633_nm": {"ε1": 2.0, "ε2": 12}, "interband_ε2": {"0.5 eV": 39, "0.75 eV": 29, "1 eV": 19, "1.25 eV": 15, "1.5 eV": 14, "2 eV": 11, "3 eV": 11, "5 eV": 7.3}, "colour_CIELAB": {"L*": 69, "a*": 3, "b*": 1, "C*": 3}, "sunlight_absorbed_by_an_opaque_piece_percent": 50, "daylight_through_a_10_nm_film_percent": 38, "width_of_hyperbolic_range_eV": 0.0, "absorption_of_a_small_sphere_in_water_um2_per_um3": {"400 to 700 nm": 18, "700 to 1350 nm": 9.2}, "mean_interband_ε2_from_800_to_2500_nm": 22}, "ground_state": {"method": "r²SCAN", "program": "dft", "energy_above_hull_meV_per_atom": 0, "magnetic_order": "none"}, "notes_on_the_results": {"notes": ["The free electrons' plasma energy is 3.95 eV (4.6 along a, 2.8 along b and 4.2 along c). The plasmon is given for light polarised along a, where the crystal conducts best. That polarisation's ε₁ first rises through zero at 1.63 eV, but with an ε₂ of 11 that is too damped to count as a plasmon. The lowest zero that is sharp, or has little loss, is the plasmon at 12.09 eV.", "Up to 8 eV, the mean ε₂ of the transitions between bands has a local peak of 8.8 at 5.8 eV. For light polarised along a, the ε₂ of the transitions between bands is already over 1 at 0.3 eV, the lowest energy that is looked at, so no onset is given. A clear window, in which it stays under 1 just above the plasmon, is looked for only where the plasmon lies under 5 eV.", "At 633 nm, by axis, ε is 3.6 + 14i along a, −0.78 + 9.0i along b and 3.0 + 12i along c. Depending on the polarisation, it reflects 45% along a, 42% along b and 41% along c, a contrast of 4 points.", "The absorption of a small sphere of it in water has no strong, clear peak between 0.5 and 5 eV, but rises to 52 μm² per μm³ by 5 eV. The sphere's plasmon needs ε₁ near −3.5 and a small ε₂.", "From 3.51 eV to 5.04 eV, ε₁ is negative for one polarisation and positive for another, and that is the widest of several such stretches. But to count as hyperbolic it has to be larger in size than ε₂ in both, and no such range is 0.05 eV wide. Within that stretch it comes nearest at 4.56 eV, where ε is 0.19 + 7.9i along a, 4.3 + 5.3i along b and −2.5 + 8.0i along c."]}, "run_times": {"this_property": ["r²SCAN single point with independent-particle optics (8 atoms, 300 k-points, 80 empty bands, k·p interpolation between the k-points): 29 min on 4 vCPUs (AMD EPYC)."]}}